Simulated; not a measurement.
{"formula": "Ca4MgGa2", "space_group": "R-3m", "property": "relaxed structure and formation energy", "method": {"name": "r²SCAN", "program": "dft", "known_error": "On alloys and other crystals with few anions or none in our tests, it missed measured formation enthalpies by 0.05 eV per atom and volumes by 1.5% on average. Its competing phases and elements may have used any of our builds. Put on one zero, their energies agreed within 0.13 meV per atom in nine of ten, but about one magnetic run in fifty ended in another state."}, "notes": ["A learned potential took the relaxation's first steps, and DFT finished it. No distortion of lower symmetry was looked for, except any that an order of spins or orbitals brings, so the crystal may be unstable against one.", "The hull is built from a list of measured and predicted phases of these elements, in the same method. Most of those were relaxed by a learned potential and then loosely by DFT, which in a few left the potential's cell as it was.", "The states at the Fermi level are averaged over about 0.1 eV.", "A label such as Ca1 counts that element's sites, in the structure's order.", "The formation energy is relative to fcc Ca, hcp Mg and α-Ga.", "Our list of phases has no other structure of this formula, so none was compared."], "values": {"formation_energy_eV_per_atom": -0.318, "energy_above_hull_meV_per_atom": 50, "cohesive_energy_eV_per_atom": 2.56, "band_gap_eV": 0.0, "states_at_fermi_level_per_eV_per_atom": 0.63, "unenhanced_sommerfeld_coefficient_mJ_per_K2_per_mol_of_atoms": 1.48, "density_g_per_cm3": 2.68, "volume_Å3_per_atom": 28.66, "magnetic_order": "none", "dimensions_of_bonding": 3, "is_polar": false, "nearest_neighbours_Å": {"Ca–Ga": 3.1, "Ca–Mg": 3.26}, "neighbours": {"Ca1": "4 Ga (1 at 3.23 and 3 at 3.30 Å), 1 Mg at 3.29 Å and 6 Ca (3 at 3.56 and 3 at 3.65 Å)", "Ca2": "4 Ga (3 at 3.10 and 1 at 3.20 Å), 3 Mg at 3.26 Å and 3 Ca at 3.65 Å", "Mg": "8 Ca (6 at 3.26 and 2 at 3.29 Å)", "Ga": "8 Ca at 3.10 to 3.30 Å"}, "shortest_distances_of_other_pairs_Å": {"Mg–Ga": 3.6}, "lowest_mixture_of_other_formulas": [{"formula": "Ca28Ga11", "space_group": "Imm2", "share_of_atoms": 0.439, "formation_energy_eV_per_atom": -0.362, "structure_is_from": "the Materials Project"}, {"formula": "Ca8Ga7", "space_group": "P2_13", "share_of_atoms": 0.347, "formation_energy_eV_per_atom": -0.519, "structure_is_by_analogy": true}, {"formula": "CaMg2", "space_group": "P6_3/mmc", "share_of_atoms": 0.214, "formation_energy_eV_per_atom": -0.131, "structure_is_from": "the Materials Project"}], "energy_above_that_mixture_meV_per_atom": 50}, "structure": {"cell": {"a": 5.225, "c": 25.456}, "sites": [["Ca", "6c", 0, 0, 0.1294], ["Ca", "6c", 0, 0, 0.3819], ["Mg", "3a", 0, 0, 0], ["Ga", "6c", 0, 0, 0.2563]], "relaxed_in": "r²SCAN", "before_relaxation": {"source": "a calculated one from the Alexandria database", "space_group": "R-3m", "cell": {"a": 5.252, "c": 25.521}, "sites": [["Ca", "6c", 0, 0, 0.1295], ["Ca", "6c", 0, 0, 0.3823], ["Mg", "3a", 0, 0, 0], ["Ga", "6c", 0, 0, 0.2564]]}}, "notes_on_the_results": {"notes": ["No lower state came from starting with parallel or opposed spins. The first, coarse run had moments, which died in the relaxation."]}, "run_times": {"relaxation_and_ground_state": ["The learned potential PET-MAD, first guess at the structure, which DFT may not use (7 atoms): 13 s on 4 vCPUs (AMD EPYC).", "r²SCAN single point, 9 runs: from 7 s (7 atoms, 196 k-points, light settings) to 23 s (14 atoms, 98 k-points, spin-polarised, light settings) on 4 vCPUs (AMD EPYC), summing to 1.9 min.", "r²SCAN single point, 2 runs (14 atoms, 100 k-points, spin-polarised, light settings): 11 to 13 s each on 16 vCPUs (AMD EPYC).", "r²SCAN relaxation, 2 runs (7 atoms, 196 k-points, spin-polarised, 5 steps): 14 to 15 s each on 16 vCPUs (AMD EPYC).", "r²SCAN single point with band energies (7 atoms, 256 k-points, bands at 150 k-points): 8 s on 16 vCPUs (AMD EPYC).", "Together these used 25 vCPU-minutes."]}}